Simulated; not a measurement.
{"property": "hyperfine couplings of a paramagnetic defect, as ESR and ENDOR would see them", "host": "monoclinic ZrO₂", "formula": "ZrO2", "defect": "Ge on a site of Zr next to an interstitial O", "symbol": "Ge_Zr–O_i", "charge": 1, "spin_S": "1/2", "method": "Every coupling is calculated by DFT, and not measured, in the plane-wave PAW program VASP 6.6.1 (a patched build), with the tensors as in Szász, Hornos, Marsman and Gali (Phys. Rev. B 88, 075202). Each is under its method's name: the screened hybrid HSE06; DD-PBE0, an unscreened hybrid with a share of 1/ε∞ = 0.206 of exact exchange (with ε∞ from r²SCAN in our DFT code); the meta-GGA r²SCAN; or the GGA PBEsol. With less exact exchange a trapped carrier tends to spread further. The cell has 144 sites, on r²SCAN's lattice from our DFT code, with the Γ point alone, a cutoff of 400 eV and the PAW files Ge_d_GW, O and Zr_sv_GW. The starting structure and the spin came from an earlier search over sites, shapes and spins, in r²SCAN and HSE06 in our DFT code. HSE06 relaxed it at that spin, aiming at forces under 0.05 eV/Å. Each method was then made self-consistent at that one structure and spin, from HSE06's orbitals. The contact term includes VASP's perturbative term for the core's polarisation at O, which VASP finds with a GGA's potential in every method. It leaves out the frozen core's polarisation at Ge and Zr. The calculation is scalar-relativistic, with no spin–orbit coupling, and so has no g shift and no orbital term. It has no vibrations either. Nuclear spins, moments and abundances are from EasySpin's table, after Stone (IAEA INDC(NDS)-0658 and 0650).", "lab_check": "For nuclei other than transition-metal guests' own, the method passed its check against 73 measured couplings of 45 centres: HSE06's median error in a coupling's size was 7%, with 65 within 30%. DD-PBE0's was 7%, r²SCAN's 10% and PBEsol's 19%. HSE06's median error in 16 measured quadrupole couplings' sizes was 8%, and 58 of 71 centres had the point group of their source's model. Signs weren't checked, and many of the measured values were read from abstracts or from others' tables. Another 8 measured centres have no finished calculation.", "known_error": "In tests in HSE06 on a few centres, the largest coupling of the atom with the most spin changed by up to 7% in a cell twice as large (5 centres, in SiC, AlN, Si₃N₄ and HfO₂), by up to 3% with a higher cutoff and finer grids (9 centres), and by under 1% when relaxed further (10). In the first two of those tests, weaker couplings changed by up to 11% and 6%. All of those were at the Γ point. For five more centres in smaller cells of InGaZnO₄, In₂O₃ and ZnO, three of them at a mean-value point, the higher cutoff and finer grids changed none by over 4%. In narrower gaps the spin reaches further, and the errors are larger: for Se⁺ in Si, in PBEsol, 512 sites on a mesh changed the nearest Si's coupling by about 20%, and a weaker one by over a factor of two. Each PAW file was tested on a few small radicals or free ions, against all-electron X2C in PySCF in the same functional, with the coupling's operator by our own code. Each isotope below has VASP's error in a for the worst test with s-like spin, and for the worst with pure p or d spin, whose a comes from polarisation alone, where there was such a test. Those errors are percentages of the all-electron HSE06 value, and a positive one lies on the side away from zero. With p or d spin, much of r²SCAN's and PBEsol's difference from HSE06 in a is this error in the core's treatment, so b and the atoms' spins compare the functionals more fairly. The field gradients weren't tested in that way. Quadrupole couplings of B, Zn, Ga, Ge and In may be somewhat off. Searching 61 defects again, with three times the random moves, found a lower state at 7 of their 183 stable charges (4%).", "definitions": "Couplings are for H = S·A·I, with the state's whole spin S, and include the sign of the isotope's magnetic moment. The isotropic part a is the contact term. The axial part b is half of the dipolar principal value of largest size, so an axial tensor has a + 2b along its axis and a − b across it. At g = 2, 28.0 MHz splits a line by 1 mT. Vzz is the electric field gradient's principal value of largest size, and η is |Vxx − Vyy|/|Vzz|. In the methods other than HSE06, b and Vzz are from the principal values whose axes lie nearest to HSE06's. An atom's spin is the net spin, in electrons, of all the space that is nearer to it than to any other atom, so a vacancy's is shared among its neighbours. The parts by angular momentum are those within its PAW sphere, which misses much of a diffuse orbital and can take in some of a neighbour's. Places are in Å from the defect's middle. They and the axes are in the Cartesian frame of the primitive cell below. A small v is a vacancy.", "notes": ["A small a of Zr is rough, and wasn't used in finding the point group. The couplings were calculated with VASP's fine grid doubled. "], "structure_in_HSE06": {"in_words": "One Ge lies 0.58 Å from a 7-fold site of Zr, with 6 O at 1.84 to 1.97 Å. One O lies 0.86 Å from a 3-fold site of O, with 1 O at 1.32 Å and 2 Zr at 2.21 to 2.84 Å. Those two atoms are 2.69 Å apart. Of the host's other atoms, these have drawn apart: Zr–O from 2.07 to 2.83 Å.", "atoms_as_element_x_y_z_spin": ["O 0.39 1.18 0.08 0.46", "Ge -0.71 -1.23 0.50 0.00", "O 0.32 0.05 -0.58 0.44", "O -1.73 -2.45 1.42 0.00", "O 0.95 -2.07 0.53 0.04", "O -1.35 -2.10 -1.07 0.00", "O 0.03 -0.38 2.06 0.00", "O -2.08 0.10 0.93 0.00", "Zr 2.44 1.91 -0.29 0.00", "O 1.21 3.44 0.38 0.00", "O 1.51 2.42 -2.13 0.00", "O -1.26 2.95 -1.32 0.01", "Zr -0.25 1.42 -2.67 0.00", "O 2.93 0.33 1.08 0.00", "O -1.74 2.76 1.30 0.00", "Zr -1.01 1.30 2.67 0.00", "O -1.83 0.46 -1.78 0.03"]}, "spin_on_all_atoms_by_element": {"HSE06": {"Ge": 0.0, "O": 1.01, "Zr": -0.01}, "DD-PBE0": {"Ge": 0.0, "O": 1.01, "Zr": -0.01}, "r²SCAN": {"Ge": -0.01, "O": 1.01, "Zr": -0.01}, "PBEsol": {"Ge": 0.0, "O": 1.01, "Zr": 0.0}}, "isotopes": {"¹⁷O": {"I": "5/2", "γ/2π_MHz/T": -5.774, "Q_barn": -0.0256, "natural_abundance_percent": 0.038, "tests_on_radicals": {"with s-like spin": {"all_electron_a_in_HSE06_MHz": -275, "VASP's_error_percent": {"HSE06": 3, "r²SCAN": 15, "PBEsol": 6}}, "with pure p spin": {"all_electron_a_in_HSE06_MHz": -58.8, "VASP's_error_percent": {"HSE06": 5, "r²SCAN": 69, "PBEsol": 19}}, "VASP's_error_in_b_in_HSE06_percent": 2}}, "⁷³Ge": {"I": "9/2", "γ/2π_MHz/T": -1.49, "Q_barn": -0.19, "natural_abundance_percent": 7.73, "tests_on_radicals": {"with s-like spin": {"all_electron_a_in_HSE06_MHz": -209, "VASP's_error_percent": {"HSE06": -3, "r²SCAN": -4, "PBEsol": 0}}, "with pure p spin": {"all_electron_a_in_HSE06_MHz": -60.2, "VASP's_error_percent": {"HSE06": -12, "r²SCAN": -18, "PBEsol": 1}}, "VASP's_error_in_b_in_HSE06_percent": -1}}, "⁹¹Zr": {"I": "5/2", "γ/2π_MHz/T": -3.975, "Q_barn": -0.176, "natural_abundance_percent": 11.22, "tests_on_radicals": {"with pure d spin": {"all_electron_a_in_HSE06_MHz": 241, "VASP's_error_percent": {"HSE06": 16, "r²SCAN": 58}}, "with s-like spin": {"all_electron_a_in_HSE06_MHz": -255, "VASP's_error_percent": {"HSE06": -12, "r²SCAN": -9, "PBEsol": -10}}, "VASP's_error_in_b_in_HSE06_percent": 0}}}, "about_the_shells": "No symmetry was imposed on the runs. The approximate point group has those of the crystal's operations that keep the nearby atoms within 0.07 Å (0.2 Å in a flexible network, if its bonds match), and the main spins and their couplings within 15%, in HSE06 or on a mesh if one was run. Spins and tensors are averaged over it, since the supercell and its k-point often have less symmetry than the defect. Where they split like nuclei by more than that, the group found is too low. A shell is the nuclei of one element that lie about as far from the defect's middle and whose principal values match within about 5% of the largest, by symmetry or by chance. Its values are their mean, and its place, neighbours and axis are those of one of them. Only the defect's own atoms, those with the most spin and the most strongly coupled are given, and none that lies nearly as close to the defect's image in the next cell. The values are for one frozen structure, whose spin can be gathered on fewer atoms than ESR finds. A real centre that hops or tunnels between like distortions shows their average, and one on another of the host's sites may differ.", "approximate_point_group": "C1", "shells": [{"nucleus": "¹⁷O", "count": 1, "role": "the defect's own", "place_Å": "0.32 0.05 -0.58", "from_the_nearest_atom_with_the_most_spin_Å": 1.32, "neighbours": "1 O at 1.32 Å, 1 Ge at 1.97 Å and 2 Zr at 2.56 to 2.83 Å", "spin_on_each_atom": {"HSE06": 0.445, "DD-PBE0": 0.439, "r²SCAN": 0.421, "PBEsol": 0.393}, "spin_in_its_sphere_in_HSE06": {"s": 0.008, "p": 0.385}, "isotropic_a_MHz": {"HSE06": -41.2, "DD-PBE0": -36.3, "r²SCAN": -58.4, "PBEsol": -18.0}, "core's_part_of_a_in_HSE06_MHz": 68.4, "axial_b_MHz": {"HSE06": -81.9, "DD-PBE0": -80.7, "r²SCAN": -77.3, "PBEsol": -70.0}, "principal_values_in_HSE06_MHz": [-205, 43.3, 38.1], "axis_of_b_in_HSE06": "0.72 -0.41 0.56", "quadrupole_coupling_eQVzz/h_MHz": {"HSE06": -12.3, "DD-PBE0": -12.3, "r²SCAN": -12.4, "PBEsol": -11.9}, "η_in_HSE06": 0.76}, {"nucleus": "¹⁷O", "count": 1, "role": "the defect's own and the one with the most spin in HSE06", "place_Å": "0.39 1.18 0.08", "neighbours": "1 O at 1.32 Å and 2 Zr at 2.21 to 2.84 Å", "spin_on_each_atom": {"HSE06": 0.463, "DD-PBE0": 0.456, "r²SCAN": 0.43, "PBEsol": 0.402}, "spin_in_its_sphere_in_HSE06": {"s": 0.008, "p": 0.388}, "isotropic_a_MHz": {"HSE06": -39.0, "DD-PBE0": -34.3, "r²SCAN": -55.8, "PBEsol": -16.5}, "core's_part_of_a_in_HSE06_MHz": 67.9, "axial_b_MHz": {"HSE06": -82.4, "DD-PBE0": -80.8, "r²SCAN": -76.5, "PBEsol": -68.6}, "principal_values_in_HSE06_MHz": [-204, 45.7, 41.1], "axis_of_b_in_HSE06": "0.65 -0.44 0.63", "quadrupole_coupling_eQVzz/h_MHz": {"HSE06": -14.4, "DD-PBE0": -14.4, "r²SCAN": -14.7, "PBEsol": -14.1}, "η_in_HSE06": 0.97}, {"nucleus": "⁷³Ge", "count": 1, "role": "the defect's own", "place_Å": "-0.71 -1.23 0.50", "from_the_nearest_atom_with_the_most_spin_Å": 2.69, "neighbours": "6 O at 1.84 to 1.97 Å", "spin_on_each_atom": {"HSE06": -0.004, "DD-PBE0": -0.004, "r²SCAN": -0.005, "PBEsol": -0.004}, "spin_in_its_sphere_in_HSE06": {"s": -0.002, "p": -0.004}, "isotropic_a_MHz": {"HSE06": 6.51, "DD-PBE0": 6.47, "r²SCAN": 8.45, "PBEsol": 7.86}, "axial_b_MHz": {"HSE06": -0.14, "DD-PBE0": -0.13, "r²SCAN": -0.17, "PBEsol": -0.12}, "principal_values_in_HSE06_MHz": [6.79, 6.52, 6.23], "quadrupole_coupling_eQVzz/h_MHz": {"HSE06": -14.9, "DD-PBE0": -14.4, "r²SCAN": -12.7, "PBEsol": -11.2}, "η_in_HSE06": 0.26}, {"nucleus": "¹⁷O", "count": 1, "place_Å": "0.95 -2.07 0.53", "from_the_nearest_atom_with_the_most_spin_Å": 3.33, "neighbours": "1 Ge at 1.86 Å and 2 Zr at 2.08 to 2.19 Å", "spin_on_each_atom": {"HSE06": 0.038, "DD-PBE0": 0.042, "r²SCAN": 0.057, "PBEsol": 0.068}, "spin_in_its_sphere_in_HSE06": {"s": 0.001, "p": 0.034}, "isotropic_a_MHz": {"HSE06": -9.5, "DD-PBE0": -9.34, "r²SCAN": -12.8, "PBEsol": -8.71}, "core's_part_of_a_in_HSE06_MHz": 5.58, "axial_b_MHz": {"HSE06": -7.03, "DD-PBE0": -7.52, "r²SCAN": -9.81, "PBEsol": -10.9}, "principal_values_in_HSE06_MHz": [-23.6, -2.61, -2.35], "axis_of_b_in_HSE06": "-0.04 0.86 -0.50", "quadrupole_coupling_eQVzz/h_MHz": {"HSE06": -4.15, "DD-PBE0": -4.08, "r²SCAN": -3.78, "PBEsol": -3.58}, "η_in_HSE06": 0.14}, {"nucleus": "¹⁷O", "count": 1, "place_Å": "-1.83 0.46 -1.78", "from_the_nearest_atom_with_the_most_spin_Å": 2.98, "neighbours": "3 Zr at 2.05 to 2.15 Å", "spin_on_each_atom": {"HSE06": 0.031, "DD-PBE0": 0.034, "r²SCAN": 0.047, "PBEsol": 0.058}, "spin_in_its_sphere_in_HSE06": {"s": 0.001, "p": 0.028}, "isotropic_a_MHz": {"HSE06": -6.83, "DD-PBE0": -6.83, "r²SCAN": -10.0, "PBEsol": -7.05}, "core's_part_of_a_in_HSE06_MHz": 4.56, "axial_b_MHz": {"HSE06": -5.74, "DD-PBE0": -6.17, "r²SCAN": -8.14, "PBEsol": -9.19}, "principal_values_in_HSE06_MHz": [-18.3, -1.27, -0.93], "axis_of_b_in_HSE06": "0.80 -0.37 0.48", "quadrupole_coupling_eQVzz/h_MHz": {"HSE06": 2.06, "DD-PBE0": 1.99, "r²SCAN": 1.78, "PBEsol": 1.55}, "η_in_HSE06": 0.21}, {"nucleus": "¹⁷O", "count": 1, "place_Å": "-1.26 2.95 -1.32", "from_the_nearest_atom_with_the_most_spin_Å": 2.79, "neighbours": "4 Zr at 2.14 to 2.28 Å", "spin_on_each_atom": {"HSE06": 0.015, "DD-PBE0": 0.016, "r²SCAN": 0.02, "PBEsol": 0.023}, "spin_in_its_sphere_in_HSE06": {"s": 0.001, "p": 0.013}, "isotropic_a_MHz": {"HSE06": -4.37, "DD-PBE0": -4.3, "r²SCAN": -5.7, "PBEsol": -4.18}, "core's_part_of_a_in_HSE06_MHz": 2.17, "axial_b_MHz": {"HSE06": -2.86, "DD-PBE0": -3.01, "r²SCAN": -3.62, "PBEsol": -3.91}, "principal_values_in_HSE06_MHz": [-10.1, -1.54, -1.47], "axis_of_b_in_HSE06": "-0.61 0.67 -0.43", "quadrupole_coupling_eQVzz/h_MHz": {"HSE06": -0.75, "DD-PBE0": -0.76, "r²SCAN": -0.81, "PBEsol": -0.81}, "η_in_HSE06": 0.6}, {"nucleus": "⁹¹Zr", "count": 1, "place_Å": "-0.25 1.42 -2.67", "from_the_nearest_atom_with_the_most_spin_Å": 2.84, "neighbours": "8 O at 2.05 to 2.84 Å", "spin_on_each_atom": {"HSE06": -0.005, "DD-PBE0": -0.004, "r²SCAN": -0.004, "PBEsol": -0.003}, "spin_in_its_sphere_in_HSE06": {"s": -0.001, "d": -0.003}, "isotropic_a_MHz": {"HSE06": 3.57, "DD-PBE0": 3.19, "r²SCAN": 3.37, "PBEsol": 2.25}, "axial_b_MHz": {"HSE06": 0.19, "DD-PBE0": 0.2, "r²SCAN": 0.25, "PBEsol": 0.25}, "principal_values_in_HSE06_MHz": [3.95, 3.51, 3.25], "axis_of_b_in_HSE06": "-0.40 0.81 -0.43", "quadrupole_coupling_eQVzz/h_MHz": {"HSE06": -61.3, "DD-PBE0": -61.2, "r²SCAN": -60.4, "PBEsol": -59.2}, "η_in_HSE06": 0.31}, {"nucleus": "⁹¹Zr", "count": 1, "place_Å": "2.44 1.91 -0.29", "from_the_nearest_atom_with_the_most_spin_Å": 2.21, "neighbours": "8 O at 2.07 to 2.83 Å", "spin_on_each_atom": {"HSE06": -0.001, "DD-PBE0": -0.001, "r²SCAN": -0.002, "PBEsol": 0.0}, "spin_in_its_sphere_in_HSE06": {"d": -0.002}, "isotropic_a_MHz": {"HSE06": -0.65, "DD-PBE0": -0.82, "r²SCAN": -0.28, "PBEsol": -1.19}, "axial_b_MHz": {"HSE06": -1.3, "DD-PBE0": -1.31, "r²SCAN": -1.27, "PBEsol": -1.3}, "principal_values_in_HSE06_MHz": [-3.24, 0.79, 0.52], "axis_of_b_in_HSE06": "0.78 0.29 -0.56", "quadrupole_coupling_eQVzz/h_MHz": {"HSE06": 28.7, "DD-PBE0": 28.5, "r²SCAN": 27.5, "PBEsol": 26.7}, "η_in_HSE06": 0.76}], "agreement_between_methods": {"about": "Each is against HSE06. The overlap is 1 − Σ|s − s′|/Σ(|s| + |s′|) over all atoms, and is 1 where their spins are the same. The counts and the mean are over the shells above that have a principal value of 5 MHz or more in HSE06, and the mean is of the changes' sizes, in the principal value whose axis lies nearest to that of HSE06's largest. DD-PBE0 has nearly HSE06's share of exact exchange in this host, so their agreement is little test.", "DD-PBE0": {"overlap_of_the_atoms'_spins": 0.99, "shells_with_the_same_sign_of_a": "6 of 6", "same_strongest_shell": true, "mean_change_in_the_largest_principal_value_percent": 3}, "r²SCAN": {"overlap_of_the_atoms'_spins": 0.94, "shells_with_the_same_sign_of_a": "6 of 6", "same_strongest_shell": true, "mean_change_in_the_largest_principal_value_percent": 24}, "PBEsol": {"overlap_of_the_atoms'_spins": 0.89, "shells_with_the_same_sign_of_a": "6 of 6", "same_strongest_shell": true, "mean_change_in_the_largest_principal_value_percent": 26}}, "host_crystal": {"space_group": "P2_1/c", "primitive_cell_Å": ["5.1534 0.0000 -0.0098", "0.0000 5.2249 0.0000", "-0.8617 0.0000 5.2606"], "supercell_matrix": [[-1, -2, -1], [1, -2, 1], [-2, 1, 1]], "nearest_image_Å": 12.5}, "run_times": ["a rough start in PBEsol or PBEsol+U, an HSE06 relaxation, and the couplings in HSE06 and then in the three other methods, in VASP (145 atoms): 19,243 s on 16 vCPUs (AMD EPYC)."]}